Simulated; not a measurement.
{"series": "Ions by the loss of I from MI5, in the gas", "what_changes": "the central atom, M", "about": "These values are gathered from the members' own records, and the series may have further members that aren't given here. A pair of members is compared in the methods that have both. The methods disagree on it if two put it in opposite orders, each by more than any stated margin, and it's otherwise too close to tell if one is within that margin. Signs are counted likewise. A percentage is null where the mean size is within the margin. Agreement between methods doesn't show that they're right.", "quantities": [{"quantity": "the threshold at 0 K of dissociative attachment, with the electron on what is lost, in eV", "methods_and_checks": ["A threshold is the least energy that an electron has to bring for the parts at rest, with no barrier or resonance calculated, and a negative one means that the step gives out energy. Single points in PySCF, in a triple-zeta basis with diffuse functions (quadruple zeta for CCSD(T)), on ωB97X-D3(BJ) structures, with a shared spin–orbit shift and, unless the value is vertical, zero-point energy. A member may never have been made. Each ion has the lowest form that any start reached. Other isomers weren't searched for, and may lie lower. Thresholds of attachment aren't checked against measurements."], "members": [{"member": "e⁻ + NbI5 → NbI4 + I⁻", "ωB97M-V": -1.89, "PBE0-D3(BJ)": -1.54, "r²SCAN-D4": -1.55, "B2GP-PLYP-D3(BJ)": -1.17, "CCSD(T)": -1.65}, {"member": "e⁻ + TaI5 → TaI4 + I⁻", "ωB97M-V": -1.26, "PBE0-D3(BJ)": -0.95, "r²SCAN-D4": -1.02, "B2GP-PLYP-D3(BJ)": -0.65, "CCSD(T)": -1.13}, {"member": "e⁻ + MoI5 → MoI4 + I⁻", "ωB97M-V": -2.56, "PBE0-D3(BJ)": -2.23, "r²SCAN-D4": -2.3, "B2GP-PLYP-D3(BJ)": -1.76, "CCSD(T)": -2.3}, {"member": "e⁻ + WI5 → WI4 + I⁻", "ωB97M-V": -1.99, "PBE0-D3(BJ)": -1.7, "r²SCAN-D4": -1.84, "B2GP-PLYP-D3(BJ)": -1.31, "CCSD(T)": -1.82}, {"member": "e⁻ + ReI5 → ReI4 + I⁻", "ωB97M-V": -1.72, "PBE0-D3(BJ)": -1.42, "r²SCAN-D4": -1.46, "B2GP-PLYP-D3(BJ)": -1.05, "CCSD(T)": -1.6}], "agreement": {"margin": 0.05, "all methods": {"on_each_member's_sign": {"agree": 5, "disagree": 0}, "on_each_pair's_order": {"agree": 9, "disagree": 0, "too_close_to_tell": 1}}, "PBE0-D3(BJ) against ωB97M-V": {"on_each_member's_sign": {"agree": 5, "disagree": 0}, "on_each_pair's_order": {"agree": 10, "disagree": 0}, "mean_difference": 0.316, "mean_absolute_difference_as_percent_of_the_mean_size": 16.8, "mean_absolute_difference_in_changes_between_members_as_percent_of_their_mean_size": 5.2}, "r²SCAN-D4 against ωB97M-V": {"on_each_member's_sign": {"agree": 5, "disagree": 0}, "on_each_pair's_order": {"agree": 10, "disagree": 0}, "mean_difference": 0.25, "mean_absolute_difference_as_percent_of_the_mean_size": 13.3, "mean_absolute_difference_in_changes_between_members_as_percent_of_their_mean_size": 13.9}, "B2GP-PLYP-D3(BJ) against ωB97M-V": {"on_each_member's_sign": {"agree": 5, "disagree": 0}, "on_each_pair's_order": {"agree": 10, "disagree": 0}, "mean_difference": 0.696, "mean_absolute_difference_as_percent_of_the_mean_size": 36.9, "mean_absolute_difference_in_changes_between_members_as_percent_of_their_mean_size": 15.0}, "CCSD(T) against ωB97M-V": {"on_each_member's_sign": {"agree": 5, "disagree": 0}, "on_each_pair's_order": {"agree": 9, "disagree": 0, "too_close_to_tell": 1}, "mean_difference": 0.184, "mean_absolute_difference_as_percent_of_the_mean_size": 9.8, "mean_absolute_difference_in_changes_between_members_as_percent_of_their_mean_size": 13.6}}}, {"quantity": "the threshold at 0 K of dissociative ionisation, in eV", "methods_and_checks": ["A threshold is the least energy that an electron has to bring for the parts at rest, with no barrier or resonance calculated, and a negative one means that the step gives out energy. Single points in PySCF, in a triple-zeta basis with diffuse functions (quadruple zeta for CCSD(T)), on ωB97X-D3(BJ) structures, with a shared spin–orbit shift and, unless the value is vertical, zero-point energy. A member may never have been made. Each ion has the lowest form that any start reached. Other isomers weren't searched for, and may lie lower. The check that follows covers only the members that are marked as within it. On 16 measured thresholds of dissociative ionisation (of halomethanes, three hydrides and three carbonyls), ωB97M-V is off by a mean of 0.25 eV (2.1%), which passes the limit of 3% that was set beforehand, as do its trends."], "members": [{"member": "e⁻ + NbI5 → NbI4⁺ + I + 2 e⁻", "ωB97M-V": 8.44, "PBE0-D3(BJ)": 8.57, "r²SCAN-D4": 8.45, "B2GP-PLYP-D3(BJ)": 8.5, "CCSD(T)": 8.33}, {"member": "e⁻ + TaI5 → TaI4⁺ + I + 2 e⁻", "ωB97M-V": 8.55, "PBE0-D3(BJ)": 8.66, "r²SCAN-D4": 8.53, "B2GP-PLYP-D3(BJ)": 8.63, "CCSD(T)": 8.4}, {"member": "e⁻ + MoI5 → MoI4⁺ + I + 2 e⁻", "ωB97M-V": 8.58, "PBE0-D3(BJ)": 8.66, "r²SCAN-D4": 8.49, "B2GP-PLYP-D3(BJ)": 8.62, "CCSD(T)": 8.48}, {"member": "e⁻ + ReI5 → ReI4⁺ + I + 2 e⁻", "ωB97M-V": 8.83, "PBE0-D3(BJ)": 8.87, "r²SCAN-D4": 8.65, "B2GP-PLYP-D3(BJ)": 8.87, "CCSD(T)": 8.68}], "agreement": {"margin": 0.05, "all methods": {"on_each_member's_sign": {"agree": 4, "disagree": 0}, "on_each_pair's_order": {"agree": 4, "disagree": 0, "too_close_to_tell": 2}}, "PBE0-D3(BJ) against ωB97M-V": {"on_each_member's_sign": {"agree": 4, "disagree": 0}, "on_each_pair's_order": {"agree": 5, "disagree": 0, "too_close_to_tell": 1}, "mean_difference": 0.09, "mean_absolute_difference_as_percent_of_the_mean_size": 1.0, "mean_absolute_difference_in_changes_between_members_as_percent_of_their_mean_size": 25.0}, "r²SCAN-D4 against ωB97M-V": {"on_each_member's_sign": {"agree": 4, "disagree": 0}, "on_each_pair's_order": {"agree": 4, "disagree": 0, "too_close_to_tell": 2}, "mean_difference": -0.07, "mean_absolute_difference_as_percent_of_the_mean_size": 0.9, "mean_absolute_difference_in_changes_between_members_as_percent_of_their_mean_size": 53.3}, "B2GP-PLYP-D3(BJ) against ωB97M-V": {"on_each_member's_sign": {"agree": 4, "disagree": 0}, "on_each_pair's_order": {"agree": 5, "disagree": 0, "too_close_to_tell": 1}, "mean_difference": 0.055, "mean_absolute_difference_as_percent_of_the_mean_size": 0.6, "mean_absolute_difference_in_changes_between_members_as_percent_of_their_mean_size": 11.7}, "CCSD(T) against ωB97M-V": {"on_each_member's_sign": {"agree": 4, "disagree": 0}, "on_each_pair's_order": {"agree": 5, "disagree": 0, "too_close_to_tell": 1}, "mean_difference": -0.127, "mean_absolute_difference_as_percent_of_the_mean_size": 1.5, "mean_absolute_difference_in_changes_between_members_as_percent_of_their_mean_size": 15.8}}}, {"quantity": "the threshold at 0 K of dissociative attachment, with the electron on what remains, in eV", "methods_and_checks": ["A threshold is the least energy that an electron has to bring for the parts at rest, with no barrier or resonance calculated, and a negative one means that the step gives out energy. Single points in PySCF, in a triple-zeta basis with diffuse functions (quadruple zeta for CCSD(T)), on ωB97X-D3(BJ) structures, with a shared spin–orbit shift and, unless the value is vertical, zero-point energy. A member may never have been made. Each ion has the lowest form that any start reached. Other isomers weren't searched for, and may lie lower. Thresholds of attachment aren't checked against measurements."], "members": [{"member": "e⁻ + NbI5 → NbI4⁻ + I", "note": "ωB97M-V is 0.51 eV from CCSD(T) for this value, so the main value is unsure. CCSD(T) is unsure, since its triples move it by 0.89 eV for this value.", "ωB97M-V": -2.17, "PBE0-D3(BJ)": -1.53, "r²SCAN-D4": -1.41, "B2GP-PLYP-D3(BJ)": -0.98, "CCSD(T)": -1.66}, {"member": "e⁻ + TaI5 → TaI4⁻ + I", "note": "ωB97M-V is 0.35 eV from CCSD(T) for this value, so the main value is unsure. CCSD(T) is unsure, since its triples move it by 0.66 eV for this value.", "ωB97M-V": -0.95, "PBE0-D3(BJ)": -0.39, "r²SCAN-D4": -0.39, "B2GP-PLYP-D3(BJ)": 0.04, "CCSD(T)": -0.6}, {"member": "e⁻ + MoI5 → MoI4⁻ + I", "note": "ωB97M-V is 0.55 eV from CCSD(T) for this value, so the main value is unsure. CCSD(T) is unsure, since its triples move it by 0.92 eV for this value.", "ωB97M-V": -2.92, "PBE0-D3(BJ)": -2.24, "r²SCAN-D4": -2.09, "B2GP-PLYP-D3(BJ)": -1.55, "CCSD(T)": -2.37}, {"member": "e⁻ + ReI5 → ReI4⁻ + I", "note": "ωB97M-V is 0.37 eV from CCSD(T) for this value, so the main value is unsure. CCSD(T) is unsure, since its triples move it by 0.75 eV for this value.", "ωB97M-V": -2.47, "PBE0-D3(BJ)": -1.79, "r²SCAN-D4": -1.59, "B2GP-PLYP-D3(BJ)": -1.25, "CCSD(T)": -2.09}], "agreement": {"margin": 0.05, "all methods": {"on_each_member's_sign": {"agree": 3, "disagree": 0, "too_close_to_tell": 1}, "on_each_pair's_order": {"agree": 6, "disagree": 0}}, "PBE0-D3(BJ) against ωB97M-V": {"on_each_member's_sign": {"agree": 4, "disagree": 0}, "on_each_pair's_order": {"agree": 6, "disagree": 0}, "mean_difference": 0.64, "mean_absolute_difference_as_percent_of_the_mean_size": 30.1, "mean_absolute_difference_in_changes_between_members_as_percent_of_their_mean_size": 6.4}, "r²SCAN-D4 against ωB97M-V": {"on_each_member's_sign": {"agree": 4, "disagree": 0}, "on_each_pair's_order": {"agree": 6, "disagree": 0}, "mean_difference": 0.758, "mean_absolute_difference_as_percent_of_the_mean_size": 35.6, "mean_absolute_difference_in_changes_between_members_as_percent_of_their_mean_size": 16.6}, "B2GP-PLYP-D3(BJ) against ωB97M-V": {"on_each_member's_sign": {"agree": 3, "disagree": 0, "too_close_to_tell": 1}, "on_each_pair's_order": {"agree": 6, "disagree": 0}, "mean_difference": 1.19, "mean_absolute_difference_as_percent_of_the_mean_size": 56.1, "mean_absolute_difference_in_changes_between_members_as_percent_of_their_mean_size": 18.8}, "CCSD(T) against ωB97M-V": {"on_each_member's_sign": {"agree": 4, "disagree": 0}, "on_each_pair's_order": {"agree": 6, "disagree": 0}, "mean_difference": 0.448, "mean_absolute_difference_as_percent_of_the_mean_size": 21.0, "mean_absolute_difference_in_changes_between_members_as_percent_of_their_mean_size": 11.8}}}]}